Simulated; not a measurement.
{"formula": "Cu2O", "space_group": "I4_1/amd", "property": "large polarons", "method": {"name": "r²SCAN, by Fröhlich's model and Feynman's solution of it, from the band masses, the Born charges and the vibrations at Γ", "program": "dft", "known_error": "In our tests on six simple semiconductors and halides, the electrons' coupling lay within 20% of the value that follows from measurements in five (listed by Devreese, arXiv:cond-mat/0004497) and was half of it in CuCl (whose measured phonon we took from memory), and holes, edges of d or f bands and compounds of Pb, Bi or Po weren't tested."}, "notes": ["Masses are in electron masses, at the polar phonons' energy from each band edge, and α is the Fröhlich coupling. The model leaves out short-range forces, which can trap a carrier whatever its α.", "Here k is in the reciprocal vectors of the cell that is given.", "The remaining notes are on the crystal's structure and ground state.", "r²SCAN binds monovalent Cu in oxides too weakly against divalent Cu and the metal, by about 0.1 eV for each Cu atom in our test against measurement. So it makes Cu₂O unstable against CuO and Cu, though the real one is stable.", "r²SCAN puts Cu's and Ag's filled d levels too high, so such a compound's gap is typically 0.8 to 1.5 eV too narrow, and can close."], "caution": "Some of these results are doubtful; see the notes after them.", "values": {"electron_frohlich_coupling": 0.439, "electron_polaron_binding_meV": 14, "electron_polaron_mass_m_e": 0.79, "hole_frohlich_coupling": 0.702, "hole_polaron_binding_meV": 22, "hole_polaron_mass_m_e": 2.7, "mean_longitudinal_polar_phonon_meV": 32}, "structure": {"origin_choice": 2, "cell": {"a": 3.702, "c": 10.151}, "sites": [["Cu", "8e", 0, 0.25, 0.1538], ["O", "4a", 0, 0.75, 0.125]], "relaxed_in": "r²SCAN", "starting_structure": "a calculated one from the Open Quantum Materials Database"}, "ground_state": {"method": "r²SCAN", "program": "dft", "energy_above_hull_meV_per_atom": 126, "magnetic_order": "none"}, "notes_on_the_results": {"notes": ["ε∞ is 14.07 and ε₀ is 19.9, and 1/ε∞ − 1/ε₀, as a mean over directions, is 0.0200. The longitudinal polar modes that screen most lie between 23 and 81 meV. One mean stands for them only roughly.", "Electrons, at Γ: the conductivity mass is 0.73, and α uses ⟨√m⟩² = 0.82. Summed over the polar modes, α is 0.44, and with a mean phonon of 31 meV the length √(ħ/2mω) is 12.2 Å. The polaron is bound by 13.9 meV, and its mass is 0.79. By direction and band, the masses run from about 0.53 to 2.5 or more, so one mass stands for them only roughly.", "Holes, at a point near k = (0.42, 0.28, 0.61): the conductivity mass is 2.3, and α uses ⟨√m⟩² = 2.8. Summed over the polar modes, α is 0.70, and with a mean phonon of 32 meV the length √(ħ/2mω) is 6.6 Å. The polaron is bound by 22.4 meV, and its mass is 2.7. With the band's anisotropy, the coupling is taken to add to the polaron's mass as α = 0.85 would in a round band. By direction and band, the masses run from about 1.4 to 12 or more, so one mass stands for them only roughly. Another valley at a point near k = (0.43, 0.42, 0), 0.06 eV further from the gap, is left out.", "With so narrow a calculated gap, ε∞ and a light band's mass can be far off, and the polarons' values with them.", "The remaining notes are on the crystal's structure and ground state.", "The crystal's relaxation began in space group P4_32_12 with 12 atoms in the primitive cell, and ended within 0.03 Å of the higher symmetry of space group I4_1/amd.", "Another structure of this formula, a measured one (COD 9007497) in space group Pn-3m, lies 100 meV per atom below the crystal."]}, "run_times": {"this_property": ["r²SCAN DFPT Γ-point phonons, permittivity and Born charges with their ground state (6 atoms, 576 k-points, 1,944-point k-mesh for the density and further k-points of its own for the field's response): 90 s on 16 vCPUs (Intel Xeon).", "r²SCAN single point with band energies, 5 runs (6 atoms, 288 k-points): from 8 s (bands at 1 k-point) to 21 s (bands at 393 k-points) on 4 vCPUs (Intel Xeon), summing to 61 s.", "Together these used 28 vCPU-minutes."]}}